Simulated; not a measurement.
{"formula": "Ag2BeBr4", "space_group": "I-42m", "property": "refractive index and optical absorption", "method": {"name": "r²SCAN+rVV10 by independent particles, moved to HSE06's gap, without excitons, local fields, phonons or spin–orbit coupling", "program": "dft", "known_error": "In our tests on 54 crystals with direct gaps over 1.2 eV, it missed the refractive index measured below the gap by 3% on average, while Abbe numbers were about a quarter too high, and absorption near the edge was often only half the measured."}, "notes": ["The onsets share the error of HSE06's gap. In our tests on 80 compounds of Cu or Ag, HSE06 missed the measured gap by 0.35 eV on average, and was usually too narrow.", "The remaining notes are on the crystal's structure and ground state.", "r²SCAN+rVV10 puts Cu's and Ag's filled d levels too high, so such a compound's gap is typically 1 to 2 eV too narrow, and can close."], "caution": "Some of these results are doubtful; see the notes after them.", "values": {"refractive_index_at_long_wavelengths": 1.89, "electronic_permittivity": 3.56, "refractive_index_at_589_nm": 1.93, "refractive_index_at_589_nm_by_polarisation": {"across c": 1.93, "along c": 1.95}, "birefringence_at_long_wavelengths": 0.018, "birefringence_at_589_nm": 0.02, "abbe_number": 27, "onset_of_direct_absorption_at_1_per_μm_eV": 3.76, "onset_above_band_gap_eV": 0.04, "onset_of_direct_absorption_at_10_per_μm_eV": 5.2, "direct_absorption_at_589_nm_per_μm": 0, "efficiency_of_an_ideal_solar_cell_0.5_μm_thick_by_direct_absorption_percent": 0.4}, "structure": {"cell": {"a": 5.949, "c": 11.052}, "sites": [["Ag", "4d", 0, 0.5, 0.25], ["Be", "2a", 0, 0, 0], ["Br", "8i", 0.2238, 0.2238, 0.1019]], "relaxed_in": "r²SCAN+rVV10", "starting_structure": "a calculated one, made by putting other elements into a structure from the Materials Project or the Crystallography Open Database and relaxing it with the learned potential PET-OMat"}, "ground_state": {"method": "r²SCAN+rVV10", "program": "dft", "energy_above_hull_meV_per_atom": 43, "magnetic_order": "none"}, "notes_on_the_results": {"notes": ["Every transition is moved up by 0.92 eV, which makes the least direct gap 3.72 eV, as in HSE06. That is also its band gap.", "The transition across r²SCAN+rVV10's least direct gap, at Γ, is allowed: its Kane energy 2|p|²/m is 2.86 eV, as a mean over polarisations (4.3 across c and 0.00 along c). That is summed over the 2 transitions within about 0.03 eV of the lowest.", "Some polarisation reaches 1 per μm at 3.74 eV, and at 4.11 eV all of them do, a spread of 0.37 eV. By axis, it is first reached at 3.74 eV across c and 4.11 eV along c.", "Up to 11 eV, the mean ε₂, smoothed by 0.1 eV, has peaks of 2.5 at 5.7 eV and 6.3 at 9.2 eV.", "Spin–orbit coupling, which is left out, narrows the band gap by 0.07 eV, and may move the onsets by as much."]}, "run_times": {"this_property": ["HSE06 single point with band energies (7 atoms, 75 k-points, bands at 5 k-points): 16 s on 16 vCPUs (Intel Xeon).", "r²SCAN+rVV10 single point with independent-particle optics (7 atoms, 5×5×5 k-mesh, 70 bands, k·p interpolation between the k-points): 19 s on 4 vCPUs (Intel Xeon).", "r²SCAN+rVV10 single point with independent-particle optics (7 atoms, 5×5×5 k-mesh, 1 k-point for the optics, 16 empty bands): 16 s on 4 vCPUs (Intel Xeon).", "Together these used 6.6 vCPU-minutes."]}}